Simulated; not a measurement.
{"formula": "NbCo2", "space_group": "Fd-3m", "property": "phonon spectrum", "method": {"name": "harmonic phonons by finite displacements in r²SCAN", "program": "The DFT code for the forces and phonopy 4.13 for the interpolation, with our own scripts for the force constants and sums", "known_error": "In our tests on crystals that r²SCAN makes magnetic metals, the highest optical frequency at Γ, without any longitudinal shift, was typically 4% from the measured one and at worst 19% (12 crystals), but it gave a stable ferromagnet (hcp Co) a large imaginary mode in two programs."}, "notes": ["The force constants are from frozen waves at 3 distinct wavevectors, on a superlattice that is at least 9 Å across.", "The electrons are smeared by 0.15 eV, which weakens any anomaly that comes from the Fermi surface.", "On a superlattice under 10 Å across the displacements may be off by 5% or more, since it has few of the long waves on which they rest.", "The sums over the modes are given whether or not the crystal survives to each temperature, and leave out anharmonicity, thermal expansion, the electrons' part and the spins' part.", "The k-points can move a metal's low modes far: in our tests a denser mesh raised one by half in one metal, and made a large imaginary one real in another.", "An instability that the Fermi surface causes between the calculated wavevectors could be missed, as could a weak one to a uniform strain.", "The Debye temperature is that of a Debye spectrum with the same mean frequency, and can lie far from the usual one, which rests on the sound waves.", "The dispersion's lines are in the reciprocal axes of the conventional cell, and run from Γ up to the wave that doubles the primitive cell. A point with * is interpolated, which is least sure for the lowest branches, and can make a real mode imaginary. On a superlattice under 10 Å across, a low mode with * can be off by half or more, as one was in our test of HfVGe.", "The remaining notes are on the crystal's structure and ground state.", "r²SCAN puts the magnetic metals Cr, Fe and Co too low in energy beside many of their compounds, so one that has been made can seem unstable, most of all where that element is among its competing phases.", "r²SCAN can give a metal moments that are too large, or that the real one lacks, and can choose the wrong order."], "values": {"has_imaginary_modes": false, "highest_frequency_cm-1": 366, "optical_frequencies_at_gamma_cm-1": [149, 149, 149, 163, 163, 163, 168, 168, 168, 262, 262, 276, 276, 276, 366], "frequencies_at_zone_boundary_cm-1": {"L": [88, 88, 115, 115, 130, 159, 172, 172, 177, 221, 221, 229, 229, 229, 269, 271, 271, 344], "X": [107, 107, 145, 145, 149, 149, 153, 153, 216, 216, 235, 235, 239, 239, 241, 241, 317, 317]}, "dispersion_cm-1": {"(ζ, 0, 0)": {"ζ = 0": [0, 0, 0, 149, 149, 149, 163, 163, 163, 168, 168, 168, 262, 262, 276, 276, 276, 366], "ζ = 1/4*": [43, 43, 66, 144, 144, 157, 163, 167, 167, 168, 173, 173, 258, 262, 274, 274, 276, 363], "ζ = 1/2*": [80, 80, 120, 131, 131, 154, 172, 172, 177, 181, 188, 188, 248, 261, 269, 269, 281, 354], "ζ = 3/4*": [104, 104, 130, 130, 146, 149, 165, 165, 198, 207, 215, 215, 233, 253, 258, 258, 295, 338], "ζ = 1": [107, 107, 145, 145, 149, 149, 153, 153, 216, 216, 235, 235, 239, 239, 241, 241, 317, 317]}, "(ζ, ζ, 0)": {"ζ = 0": [0, 0, 0, 149, 149, 149, 163, 163, 163, 168, 168, 168, 262, 262, 276, 276, 276, 366], "ζ = 1/4*": [41, 59, 99, 142, 144, 151, 155, 165, 172, 174, 177, 184, 255, 261, 272, 274, 277, 360], "ζ = 1/2*": [74, 101, 126, 131, 145, 153, 172, 177, 187, 189, 190, 229, 229, 256, 262, 268, 283, 344], "ζ = 3/4*": [98, 112, 128, 137, 143, 153, 171, 182, 200, 206, 213, 222, 241, 248, 250, 256, 305, 325], "ζ = 1": [107, 107, 145, 145, 149, 149, 153, 153, 216, 216, 235, 235, 239, 239, 241, 241, 317, 317]}, "(ζ, ζ, ζ)": {"ζ = 0": [0, 0, 0, 149, 149, 149, 163, 163, 163, 168, 168, 168, 262, 262, 276, 276, 276, 366], "ζ = 1/8*": [30, 30, 65, 147, 147, 149, 162, 164, 164, 172, 172, 172, 260, 260, 275, 275, 276, 364], "ζ = 1/4*": [56, 56, 119, 137, 137, 147, 161, 169, 169, 184, 184, 190, 255, 255, 272, 272, 276, 357], "ζ = 3/8*": [77, 77, 124, 124, 132, 159, 165, 171, 171, 204, 204, 215, 243, 243, 271, 271, 272, 349], "ζ = 1/2": [88, 88, 115, 115, 130, 159, 172, 172, 177, 221, 221, 229, 229, 229, 269, 271, 271, 344]}}, "density_of_states": {"bin_width_cm-1": 20, "percent_of_modes": [0, 0, 1, 2, 5, 4, 12, 8, 15, 8, 7, 9, 9, 10, 3, 1, 2, 3, 0]}, "mean_frequency_cm-1": 195, "mean_frequency_by_element_cm-1": {"Nb": 144, "Co": 221}, "debye_temperature_of_the_mean_frequency_K": 375, "widest_gap_cm-1": 0, "zero_point_energy_meV_per_atom": 36.3, "vibrational_free_energy_meV_per_atom": {"50 K": 36, "100 K": 34, "200 K": 19, "298 K": -7, "600 K": -127, "1000 K": -345}, "vibrational_entropy_J_per_K_mol_atoms": {"50 K": 1.8, "100 K": 8.0, "200 K": 20.3, "298 K": 29.1, "600 K": 45.8, "1000 K": 58.4}, "isochoric_heat_capacity_J_per_K_mol_atoms": {"50 K": 4.7, "100 K": 13.7, "200 K": 21.0, "298 K": 23.0, "600 K": 24.4, "1000 K": 24.8}, "isochoric_specific_heat_at_298_K_J_per_g_K": 0.327, "mean_on_site_force_constant_N_per_m": {"Nb": 125, "Co": 184}, "rms_displacement_along_one_axis_at_298_K_Å": {"Nb": 0.075, "Co": 0.064}, "rms_displacement_along_one_axis_at_0_K_Å": {"Nb": 0.038, "Co": 0.038}}, "measured": ["Measured: Debye temperature 495 K (MgCu2 type, calorimetric, extrapolated to 0 K).", "Measured: standard entropy 22 cal/(mol K) (298 K).", "Measured: standard entropy 22 cal/(mol K), or 30.7 J/(K·mol of atoms) (298 K)."], "structure": {"origin_choice": 2, "cell": {"a": 6.777}, "sites": [["Nb", "8a", 0.125, 0.125, 0.125], ["Co", "16d", 0.5, 0.5, 0.5]], "relaxed_in": "r²SCAN", "starting_structure": "a measured one from the Crystallography Open Database"}, "ground_state": {"method": "r²SCAN", "program": "dft", "energy_above_hull_meV_per_atom": 15, "magnetic_order": "ferromagnetic"}, "notes_on_the_results": {"notes": ["The zone's boundary is listed only where a wave doubles the cell. The softest mode there has 90% of its kinetic energy on Nb and 10% on Co, and moves the atoms mostly across the wavevector. Nb moves furthest.", "The spectrum has no gap wider than 6 cm⁻¹.", "The forces are those of its calculated ferromagnetic order at 0 K."]}, "run_times": {"this_property": ["r²SCAN single point (6 atoms, 12×12×12 k-mesh, spin-polarised): 49 s on 4 vCPUs (Intel Xeon).", "r²SCAN single point, 7 runs (spin-polarised): from 3.1 min (6 atoms, 12×12×12 k-mesh) to 9.3 min (12 atoms, 864 k-points) on 16 vCPUs, summing to 44 min.", "phonopy, phonon spectrum and thermal properties from given force constants (6 atoms): 2 s on 4 vCPUs (Intel Xeon).", "phonopy, phonon density of states from given force constants (6 atoms): 1 s on 4 vCPUs (Intel Xeon).", "phonopy, phonon dispersion from given force constants (6 atoms): 1 s on 4 vCPUs (Intel Xeon).", "Together these used 12 vCPU-hours."]}}